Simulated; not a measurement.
{"film": "amorphous In–Ta oxide (In:Ta = 5:1)", "defect": "one added H", "series": "Added H atoms in amorphous In–Ta oxide (In:Ta = 5:1), from site to site", "method": "Plane-wave PAW DFT in our DFT code, at the one k-point (¼, ¼, ¼) and at the film's own fixed lattice. r²SCAN found the structures, with the middle of a smooth cutoff at 330 eV in the searches and then at 540 eV. HSE06, DD-PBE0 and HISS are single points at those structures, at 510 eV. DD-PBE0 has 1/ε∞ = 0.243 of exact exchange, by the film's calculated ε∞, and HISS is a double range-separated hybrid. An even number of electrons was relaxed without spin, and then tested for a lower magnetic state in r²SCAN, but in the hybrids' single points only at saddles with a narrow gap, and where Ta has about a fifth or more of r²SCAN's highest filled level. \"HSE06, relaxed\" is no single point, but has each structure converged again in HSE06. At each charge DFT relaxed starting structures about the site, and for a full shell that stayed there a learned potential proposed more. The lowest form at the site was taken, which needn't be the lowest in the cell. Where hops were searched, it then settled, step by step, into any lower minimum that it reaches with its electrons kept, either over less than 0.2 eV or, if that minimum is no hop away, by a way no higher than its lowest hop. Values are for the settled form unless they say otherwise. No search was made for single electrons on one or two Ta ions, which r²SCAN may not hold. H was searched throughout one sphere, of radius 3.5 Å about an O, so its forms lie at different places. At +1 it's a hydroxyl. At −1 it was searched as H⁻ on metal, and separately as a hydroxyl beside two electrons that metals trap within 4.2 Å of the H, and a level takes the lower of those in each method unless it says otherwise. That second search mostly began by drawing two metals together as the O between them made way, or by making room for a lone pair on any Sn, Sb or Ge. It had no learned potential, hops or settling, so how fast its form arises is unknown, and charge 0 wasn't started from it. A hop moves an O or H by over 1.5 Å to another site, or changes what an H is bonded to. It keeps any trapped electrons at every minimum and saddle on its way, and in r²SCAN has a barrier back of at least 0.15 eV. Its barrier is r²SCAN's highest saddle over the start, with no zero-point energy or correction for images. Where it has several, those within 0.1 eV of that one were tested too, and some lower ones, as where its prefactor is large. Its rate adds the waiting time over any of them that lengthens the wait by a quarter or more in some method. An untested one may still be the slowest. A rate is along that one way, and counts no time in any minimum but the start. A hop's end may fall further. A single hop may be undone, so these aren't the activation energies of diffusion. Climbing-image nudged elastic bands (NEBs) ran towards the likeliest neighbouring minima. A saddle was sought at each hump, and any that converged was relaxed down both sides, until saddles, or NEBs with no hump, joined the two ends, or a few rounds had run. The lowest hops found are given, with each sort of end in turn. Rates are from harmonic transition-state theory with quantum modes and no thermal expansion, times Skodje and Truhlar's tunnelling factor for a parabolic barrier. A prefactor is one saddle's rate divided by exp(−barrier/kT), so it includes the zero-point energy, which the barrier leaves out. Every method's rate has r²SCAN's prefactor, in which any other mode within 15 cm⁻¹ of zero counts as 15. The modes are the whole cell's, at the lower cutoff. Structures and charges are r²SCAN's. A metal counts as bonded to O and to H within 2.65 and 2.45 Å for In and 2.6 and 2.3 Å for Ta. A bond to O is broken or made if it passes that by 0.15 Å on both sides. Coordinates are in Å from the O, the vacant site, the H or the middle of two H.", "film's_making": "The film is modelled by 6 cubic and periodic cells of 160 atoms, with no surface and no hydrogen of their own. They're fully oxidised (In at +3, Ta at +5), so no cation dopes them, and they have no carriers. A learned potential cooled each from a melt, at 30 K/ps from 1,900 to 700 K, at no pressure. Its cations began mixed at random, and cells so small can't show whether they would separate. r²SCAN relaxed the cells to zero pressure, though a cube keeps a shear stress, mostly of 1 to 2 GPa, and aged them: it put a vacancy (neutral, and +2) or a proton at each O, or a hydride beside each metal atom, relaxed, undid that and relaxed again, and kept forms that were over 0.04 eV lower with no O–O or metal–metal bond. A wider search can still find lower ones. A sputtered or ALD film isn't made so, and its structure may differ.", "known_errors": "A random sample of defects was repeated, across some tens of amorphous oxides of In or Sn with various other cations. At the same structures, 55 r²SCAN barriers differed in VASP by 0.04 eV (root mean square; 5% of their mean). Against the RPA at the same structures, 227 barriers differed by 14% of their mean in r²SCAN, 8% in HSE06, 7% in DD-PBE0 and 18% in HISS (root mean squares). On average r²SCAN's were 7% lower, and HISS's 7% higher. The following tests are of the same methods in amorphous In–Ga–Zn oxides, and not in this film. At 34 sites r²SCAN's search was repeated with twice the effort and another seed. Of their 50 lowest barriers, 37 stayed within 0.05 eV. The rest moved by a median of 24%, and three several-fold, mostly as the defect began in another form. At the full cutoff and with opposite finite differences, 12 hops' r²SCAN prefactors moved by 0.08 of a decade (root mean square; 20%), but the harmonic approximation itself wasn't tested. Converged again in cells eight times as large, in r²SCAN at the lower cutoff, 61 barriers moved by 0.10 eV (root mean square; 12% of their mean), and most where the defect rearranges the film widely. Nine more had saddles whose filled level lay over r²SCAN's conduction edge or within 0.3 eV of it, and at least four of those ionised. Even with their electrons kept at the defect, the nine fell by 25% on average (17% in HSE06 at those structures), and two by over 75%. ", "lab_check": "Nothing that this method gives for defects in this film has been checked against measurements. Against six measured amorphous oxides with Sn or Mg, HSE06's gaps were on average 31% too narrow, and HISS's and DD-PBE0's 12 and 15% off (root mean squares). What follows is of the same method in oxides of In, Ga and Zn alone. We found no measurement of single hops in a film, or of H⁻'s, so only H⁺'s long-range diffusion was tested. For H⁺ in crystalline In₂O₃, HSE06's diffusivity at 450 °C was 6 times the measured one, within our bar of 30 times, but its activation energy was 44% (0.21 eV) too high, which misses our bar of 25%. In amorphous InGaZnO₄, HSE06's diffusivity (a geometric mean of eight cells) was off from four measured ones by a factor of 12 (from the logarithms' root mean square), within the bar of 30, being about 12 times too low at 100 °C and 19 times too high at 400. Its activation energy was 54% (0.44 eV) over the slope through those four, which misses the bar of 25%, and the other methods' were 46 to 68% over. The search was widened after the first comparison, in which HSE06 had a factor of 14 and 61%. The four are from one study, by way of a later paper's figure, of films rich in H whose ratio we took to be 1:1:1, and don't lie on one line: deuterium's slope up to 200 °C is 0.89 eV, and H's from 300 °C is 1.29. In crystalline ZnO, where we set no bar as measured slopes disagree, HSE06's diffusivity at 300 °C was about 85 times two measured ones, which traps may lower. Models of films' anneals and transistors' drift that were built on like calculations have missed their tests against measurements.", "cell": {"atoms": "In50 Ta10 O100", "side_Å": 12.8, "film's_density_g/cm³": 7.25}, "site": "cell 2, site 78, an O that was chosen at random, apart from its cell's others", "charges": [{"charge": "+1", "start": {"hydrogen_is": "a hydroxyl", "hydrogen": [{"nearest_O_Å": 0.979, "next_O_Å": 1.72, "between_those_O_Å": 2.62, "nearest_O's_metals": "In at 2.17 Å (5 O), In at 2.18 Å (6 O), In at 2.26 Å (6 O)", "Bader_charge_e": 0.61}]}, "search": "17 relaxations at neighbouring places, 18 NEBs and 21 saddles", "hops": [{"hop": "the proton moves to another O", "saddles_on_the_way": 1, "H_moves_Å": [2.21], "film's_change": {"furthest_move": "O by 0.59 Å", "move_over_0.5_Å": "1 O"}, "saddle": {"its_unstable_mode_moves_most": "H", "hydrogen": [{"nearest_O_Å": 0.987, "next_O_Å": 1.79, "between_those_O_Å": 2.54, "nearest_O's_metals": "In at 2.13 Å (6 O), In at 2.16 Å (5 O), In at 2.60 Å (6 O)", "Bader_charge_e": 0.6}], "atoms_within_3.5_Å_of_the_moving_H_xyz": "H 0.00 0.00 0.00; O 0.70 0.05 0.70; O -0.77 1.30 -0.97; In -1.59 1.25 1.03; In 2.14 -0.26 -0.84; O -0.64 -2.34 -0.99; O -2.70 -0.27 0.15; O 0.66 -0.47 -2.64; In 0.77 -1.12 2.51; O -0.32 -2.64 1.69; In -2.22 -2.23 0.61; O 2.13 -2.49 -0.44; In 0.44 2.87 -1.73; Ta -0.63 -1.84 -2.77; O -0.46 2.24 2.53; O 2.48 1.94 -1.34", "imaginary_wavenumber_cm⁻¹": 319}, "end": {"hydrogen_is": "a hydroxyl", "hydrogen": [{"nearest_O_Å": 0.984, "next_O_Å": 1.94, "between_those_O_Å": 2.91, "nearest_O's_metals": "In at 2.18 Å (6 O), In at 2.18 Å (6 O), In at 2.38 Å (6 O)", "Bader_charge_e": 0.59}]}, "end_over_the_start_eV": {"r²SCAN": 0.38, "HSE06": 0.32, "DD-PBE0": 0.32, "HISS": 0.25}, "barrier_eV": {"r²SCAN": 0.6, "HSE06": 0.54, "DD-PBE0": 0.54, "HISS": 0.47}, "barrier's_range_across_methods": {"eV": 0.14, "percent_of_their_mean": 25}, "zero-point_change_eV": 0.02, "rates": {"100 °C": {"prefactor_THz": 0.18, "log10_of_the_rate_per_second": {"r²SCAN": 3.1, "HSE06": 4.0, "DD-PBE0": 3.9, "HISS": 4.9}, "range_in_decades": 1.8, "H's_rate_over_D's": 1.4}, "250 °C": {"prefactor_THz": 0.19, "log10_of_the_rate_per_second": {"r²SCAN": 5.5, "HSE06": 6.1, "DD-PBE0": 6.0, "HISS": 6.8}, "range_in_decades": 1.3, "H's_rate_over_D's": 1.4}, "400 °C": {"prefactor_THz": 0.2, "log10_of_the_rate_per_second": {"r²SCAN": 6.8, "HSE06": 7.3, "DD-PBE0": 7.2, "HISS": 7.8}, "range_in_decades": 1.0, "H's_rate_over_D's": 1.3}}}, {"hop": "the proton moves to another O", "saddles_on_the_way": 1, "H_moves_Å": [2.69], "film's_change": {"furthest_move": "O by 0.66 Å", "move_over_0.5_Å": "3 O", "bonds_broken": "1 In–O", "bonds_made": "2 In–O"}, "saddle": {"its_unstable_mode_moves_most": "H", "hydrogen": [{"nearest_O_Å": 0.977, "next_O_Å": 2.12, "between_those_O_Å": 2.66, "nearest_O's_metals": "Ta at 2.06 Å (6 O), In at 2.24 Å (6 O)", "Bader_charge_e": 0.6}], "atoms_within_3.5_Å_of_the_moving_H_xyz": "H 0.00 0.00 0.00; O 0.58 -0.77 0.13; O -0.52 0.96 1.82; O -1.53 0.75 -1.28; O 1.23 1.99 -0.74; Ta -0.70 -2.37 0.33; In 2.39 0.16 -0.82; In -2.24 1.03 0.63; O -2.34 -1.25 0.44; In 0.58 2.65 1.28; O -0.93 -2.31 -1.76; In -0.22 1.99 -2.35; In 2.14 -0.47 2.43; O -0.49 -2.61 2.12; O 0.28 0.23 -3.42", "imaginary_wavenumber_cm⁻¹": 397}, "end": {"hydrogen_is": "a hydroxyl", "hydrogen": [{"nearest_O_Å": 0.977, "next_O_Å": 2.02, "between_those_O_Å": 2.96, "nearest_O's_metals": "In at 2.21 Å (5 O), In at 2.26 Å (5 O), In at 2.28 Å (6 O)", "Bader_charge_e": 0.58}]}, "end_over_the_start_eV": {"r²SCAN": 0.15, "HSE06": 0.1, "DD-PBE0": 0.11, "HISS": 0.03}, "barrier_eV": {"r²SCAN": 0.79, "HSE06": 0.73, "DD-PBE0": 0.73, "HISS": 0.65}, "barrier's_range_across_methods": {"eV": 0.14, "percent_of_their_mean": 19}, "zero-point_change_eV": 0.01, "rates": {"100 °C": {"prefactor_THz": 1.0, "log10_of_the_rate_per_second": {"r²SCAN": 1.4, "HSE06": 2.2, "DD-PBE0": 2.1, "HISS": 3.2}, "range_in_decades": 1.9, "H's_rate_over_D's": 1.4}, "250 °C": {"prefactor_THz": 1.1, "log10_of_the_rate_per_second": {"r²SCAN": 4.4, "HSE06": 5.0, "DD-PBE0": 5.0, "HISS": 5.8}, "range_in_decades": 1.3, "H's_rate_over_D's": 1.4}, "400 °C": {"prefactor_THz": 1.1, "log10_of_the_rate_per_second": {"r²SCAN": 6.1, "HSE06": 6.6, "DD-PBE0": 6.6, "HISS": 7.2}, "range_in_decades": 1.0, "H's_rate_over_D's": 1.3}}}, {"hop": "the proton moves to another O", "saddles_on_the_way": 1, "H_moves_Å": [2.55], "film's_change": {"furthest_move": "O by 0.17 Å"}, "saddle": {"its_unstable_mode_moves_most": "H", "hydrogen": [{"nearest_O_Å": 1.214, "next_O_Å": 1.24, "between_those_O_Å": 2.37, "nearest_O's_metals": "In at 2.09 Å (6 O), In at 2.17 Å (6 O), In at 2.19 Å (5 O)", "Bader_charge_e": 0.61}], "atoms_within_3.5_Å_of_the_moving_H_xyz": "H 0.00 0.00 0.00; O -0.72 -0.51 0.83; O 0.71 0.94 -0.39; In 0.51 0.98 1.81; O -0.64 -1.11 -1.96; In -0.66 1.20 -1.98; O 1.14 -2.60 -0.29; In -0.36 -2.50 1.38; O 2.45 0.02 1.60; Ta 1.14 -2.02 -2.04; O 2.42 -0.66 -1.90; In -2.71 -0.29 1.73; O -0.60 2.82 1.68; O -2.56 1.70 -1.44", "imaginary_wavenumber_cm⁻¹": 1133}, "end": {"hydrogen_is": "a hydroxyl", "hydrogen": [{"nearest_O_Å": 0.99, "next_O_Å": 1.71, "between_those_O_Å": 2.7, "nearest_O's_metals": "In at 2.16 Å (6 O), In at 2.22 Å (6 O), In at 2.22 Å (5 O)", "Bader_charge_e": 0.62}]}, "end_over_the_start_eV": {"r²SCAN": 0.13, "HSE06": 0.15, "DD-PBE0": 0.15, "HISS": 0.18}, "barrier_eV": {"r²SCAN": 0.84, "HSE06": 0.9, "DD-PBE0": 0.9, "HISS": 0.99}, "barrier's_range_across_methods": {"eV": 0.16, "percent_of_their_mean": 17}, "zero-point_change_eV": -0.13, "rates": {"100 °C": {"prefactor_THz": 1400.0, "log10_of_the_rate_per_second": {"r²SCAN": 3.8, "HSE06": 3.0, "DD-PBE0": 3.0, "HISS": 1.7}, "range_in_decades": 2.1, "H's_rate_over_D's": 6.1}, "250 °C": {"prefactor_THz": 300.0, "log10_of_the_rate_per_second": {"r²SCAN": 6.4, "HSE06": 5.8, "DD-PBE0": 5.8, "HISS": 4.9}, "range_in_decades": 1.5, "H's_rate_over_D's": 3.3}, "400 °C": {"prefactor_THz": 150.0, "log10_of_the_rate_per_second": {"r²SCAN": 7.9, "HSE06": 7.5, "DD-PBE0": 7.4, "HISS": 6.7}, "range_in_decades": 1.2, "H's_rate_over_D's": 2.5}}}], "notes": ["At the start, relaxing in HSE06 led to another structure, with a move of 0.7 Å, so that has no value."]}, {"charge": "−1", "start": {"hydrogen_is": "H on metal", "hydrogen": [{"nearest_O_Å": 2.197, "its_metals": "In at 1.72 Å (4 O), In at 2.07 Å (6 O), In at 2.42 Å (6 O)", "Bader_charge_e": -0.38}]}, "search": "22 relaxations at neighbouring places, 11 NEBs and 17 saddles", "ionising": "It can give electrons to the conduction band, as it becomes a hydroxyl. In r²SCAN the lowest such way found has its top 0.50 eV over the start. That is only an upper bound, and has no rate, since the band lies well over its true edge at this k-point. That way is lower than any hop that was found at this charge, so in r²SCAN it would probably ionise first.", "hops": [{"hop": "H moves among the metals", "saddles_on_the_way": 1, "H_moves_Å": [2.52], "film's_change": {"furthest_move": "O by 1.78 Å", "move_over_0.5_Å": "6 O and 1 In", "bonds_broken": "4 In–O", "bonds_made": "4 In–O"}, "saddle": {"its_unstable_mode_moves_most": "H", "hydrogen": [{"nearest_O_Å": 2.065, "its_metals": "In at 1.69 Å (5 O), In at 2.36 Å (6 O)", "Bader_charge_e": -0.3}], "atoms_within_3.5_Å_of_the_moving_H_xyz": "H 0.00 0.00 0.00; In 0.19 -1.68 -0.01; O 1.02 1.57 -0.87; In -1.11 1.67 -1.25; O -2.37 0.15 -0.58; O -1.59 -1.70 1.42; O 2.20 -1.61 0.90; O -1.06 -1.75 -2.29; O 1.71 -2.07 -1.86; O 1.88 1.27 2.39; In -3.00 -0.07 1.42; O -1.76 2.80 0.54; In 0.62 -0.81 -3.28", "imaginary_wavenumber_cm⁻¹": 114}, "end": {"hydrogen_is": "H on metal", "hydrogen": [{"nearest_O_Å": 2.441, "its_metals": "In at 1.74 Å (5 O)", "Bader_charge_e": -0.37}]}, "end_over_the_start_eV": {"r²SCAN": 0.37, "HSE06": 0.63, "DD-PBE0": 0.61, "HISS": 0.88, "HSE06, relaxed": 0.61}, "barrier_eV": {"r²SCAN": 0.54, "HSE06": 0.67, "DD-PBE0": 0.66, "HISS": 0.85}, "barrier's_range_across_methods": {"eV": 0.31, "percent_of_their_mean": 45}, "zero-point_change_eV": -0.09, "rates": {"100 °C": {"prefactor_THz": 2100.0, "log10_of_the_rate_per_second": {"r²SCAN": 8.0, "HSE06": 6.2, "DD-PBE0": 6.4, "HISS": 3.9}, "range_in_decades": 4.2, "H's_rate_over_D's": 1.3}, "250 °C": {"prefactor_THz": 1600.0, "log10_of_the_rate_per_second": {"r²SCAN": 10.0, "HSE06": 8.7, "DD-PBE0": 8.8, "HISS": 7.0}, "range_in_decades": 3.0, "H's_rate_over_D's": 1.2}, "400 °C": {"prefactor_THz": 1400.0, "log10_of_the_rate_per_second": {"r²SCAN": 11.1, "HSE06": 10.1, "DD-PBE0": 10.2, "HISS": 8.8}, "range_in_decades": 2.3, "H's_rate_over_D's": 1.1}}, "notes": ["At the saddle, a run in relaxed HSE06 failed.", "In HSE06 and HISS there is little or no barrier back, so the end wouldn't last.", "Its prefactor is unusually large, as the modes are much softer at the saddle. The harmonic rate may be too high."]}, {"hop": "from H on metal to a hydroxyl", "saddles_on_the_way": 1, "H_moves_Å": [2.58], "film's_change": {"furthest_move": "O by 0.75 Å", "move_over_0.5_Å": "1 O and 1 In", "bonds_broken": "2 In–O"}, "saddle": {"its_unstable_mode_moves_most": "H", "hydrogen": [{"nearest_O_Å": 1.359, "next_O_Å": 2.25, "between_those_O_Å": 2.88, "nearest_O's_metals": "In at 2.22 Å (6 O), In at 2.25 Å (5 O), In at 2.37 Å (6 O), In at 2.45 Å (6 O)", "its_metals": "In at 1.96 Å (6 O), In at 2.15 Å (6 O), In at 2.25 Å (3 O)", "Bader_charge_e": 0.08}], "atoms_within_3.5_Å_of_the_moving_H_xyz": "H 0.00 0.00 0.00; O -0.29 0.85 -1.02; In 0.97 -1.14 -1.27; In -0.92 1.72 0.92; In 0.43 -1.31 1.77; O 1.24 1.27 1.39; O -0.95 -1.98 -0.69; O -2.02 0.00 1.48; O 2.48 0.35 -0.99; O 2.16 -2.38 -0.01; Ta 2.88 1.48 0.52; In -1.71 0.85 -2.77", "imaginary_wavenumber_cm⁻¹": 1593}, "end": {"hydrogen_is": "a hydroxyl", "hydrogen": [{"nearest_O_Å": 1.006, "next_O_Å": 1.6, "between_those_O_Å": 2.6, "nearest_O's_metals": "In at 2.20 Å (5 O), In at 2.25 Å (6 O), In at 2.26 Å (6 O)", "Bader_charge_e": 0.62}], "trapped_electrons": {"of_the_highest_filled_level": "In with 3 O has 25% (and gains 0.73 e), In with 4 O has 14% (and gains 0.40 e)", "closest_of_those_metals": "In–In at 2.74 Å, against 3.22 in the perfect film"}}, "end_over_the_start_eV": {"r²SCAN": 0.05, "HSE06": -0.11, "DD-PBE0": -0.09, "HISS": 0.0, "HSE06, relaxed": -0.12}, "barrier_eV": {"r²SCAN": 1.85, "HSE06": 1.95, "DD-PBE0": 1.97, "HISS": 2.34, "HSE06, relaxed": 1.93}, "barrier's_range_across_methods": {"eV": 0.49, "percent_of_their_mean": 25}, "zero-point_change_eV": -0.11, "rates": {"100 °C": {"prefactor_THz": 64000.0, "log10_of_the_rate_per_second": {"HSE06": -9.6, "DD-PBE0": -9.8, "HISS": -14.8, "HSE06, relaxed": -9.3}, "range_in_decades": 5.5, "H's_rate_over_D's": 21.7}, "250 °C": {"prefactor_THz": 3400.0, "log10_of_the_rate_per_second": {"HSE06": -3.3, "DD-PBE0": -3.4, "HISS": -7.0, "HSE06, relaxed": -3.1}, "range_in_decades": 3.9, "H's_rate_over_D's": 2.9}, "400 °C": {"prefactor_THz": 1700.0, "log10_of_the_rate_per_second": {"HSE06": 0.6, "DD-PBE0": 0.5, "HISS": -2.3, "HSE06, relaxed": 0.8}, "range_in_decades": 3.1, "H's_rate_over_D's": 2.1}}, "notes": ["At the saddle, in r²SCAN, the highest filled level lies over the conduction edge or within 0.3 eV of it, so in a larger cell the band may take its electrons.", "Its prefactor is unusually large, as the modes are much softer at the saddle. The harmonic rate may be too high."]}]}], "note_on_the_runs": "A run of rough relaxations has up to four, with the time of all and the steps of the longest.", "run_times": ["rough r²SCAN relaxations of a search, in our DFT code, 11 runs (161 atoms): 158 to 1,293 s each on 4 vCPUs (AMD EPYC, Intel Xeon).", "rough r²SCAN bands, with their saddles and descents, in our DFT code, 29 runs (161 atoms): 491 to 5,960 s each on 4 vCPUs (AMD EPYC, Intel Xeon).", "r²SCAN saddle search and single point, in our DFT code, 6 runs (161 atoms): 375 to 886 s each on 8 vCPUs (AMD EPYC, Intel Xeon).", "single points in HSE06, DD-PBE0, HISS, with the search for lower states, in our DFT code, 10 runs (161 atoms): 45 to 138 s each on one H100.", "HSE06 saddle search and single point, in our DFT code, 4 runs (161 atoms): 30 to 37 s each on one H100.", "r²SCAN relaxation and single point, in our DFT code, 5 runs (161 atoms): 265 to 830 s each on 8 vCPUs (AMD EPYC, Intel Xeon).", "HSE06 relaxation and single point, in our DFT code, 5 runs (161 atoms): 26 to 36 s each on one H100.", "the whole cell's rough r²SCAN force constants, by finite differences, in our DFT code, 7 runs (161 atoms): 178 to 231 s each on one H100."]}